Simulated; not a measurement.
{"series": "Wet etching of Ge(OH)₃–F, with 3 further water molecules", "what_changes": "the etchant", "about": "These values are gathered from the members' own records, and the series may have further members that aren't given here. A pair of members is compared in the methods that have both. The methods disagree on it if two put it in opposite orders, each by more than any stated margin, and it's otherwise too close to tell if one is within that margin. Signs are counted likewise. A percentage is null where the mean size is within the margin. Agreement between methods doesn't show that they're right.", "quantities": [{"quantity": "the free-energy barrier at 25 °C, in kJ/mol, as the largest rise from the separate reactants, their complex or an intermediate", "methods_and_checks": ["Each cluster is a free molecule, whose name gives the bond that breaks after a dash, or as atoms 1 and 2 of its SMILES, and one step's rate isn't a film's etch rate. The functionals' values are def2-TZVPD single points by PySCF 2.15.1, in SMD water unless another continuum is named, on B3LYP-D4's structures, which a learned potential proposed, and with B3LYP-D4's vibrations. Any CCSD(T) is Psi4 1.11's DLPNO, with MP2's correction to the basis limit and ωB97M-V's solvation. The separate reactants are the cluster alone, and the etchant with its waters, each at 1 mol/L but for water, which is pure. Every method's barrier is along the path whose top is the lowest found by ωB97M-V, though it may start from a minimum beside that path, and every method's highest free energy is on that same path, which needn't be the lowest by the other methods. These calculations missed their check against measurements. ωB97M-V's barriers are 13 kJ/mol (17%) off on average for molecules in water, and order 49 of 53 clearly different pairs rightly, but its differences are about as far off as the measured ones are large. Against films' etch rates it's 27 kJ/mol (30%) off for Si, Ge and their compounds, and 44 (54%) too low for metals' oxides. It orders only 24 of 35 clear pairs of films rightly, and wrongly makes nitride faster than silica in dilute HF, and Ge slower than Si in H₂O₂.", {"for": ["OH⁻", "H₃O⁺ (hydrolysis)"], "about": "Water's own path also runs in such a bath, so a barrier above water's doesn't mean that this etchant slows the step."}, {"for": ["H₃O⁺ (hydrolysis)"], "about": "H₃O⁺ has to stay beside the bond, and one of its own few waters attacks, so its barrier is probably higher than in a bath. "}, {"for": ["HF with H₃O⁺", "HCl"], "about": "The etchant's parts start together, and the cost of bringing them together from a dilute bath is left out."}], "members": [{"member": "water", "note": "Associative.", "ωB97M-V": 40.3, "PBE0-D3(BJ)": 36.9, "r²SCAN-D4": 35.0, "LC-ωPBE-D3(BJ)": 41.8, "CCSD(T)": 49.2, "ωB97M-V in C-PCM": 41.9}, {"member": "OH⁻", "note": "Associative.", "ωB97M-V": 25.6, "PBE0-D3(BJ)": 26.9, "r²SCAN-D4": 21.8, "LC-ωPBE-D3(BJ)": 26.6, "CCSD(T)": 34.0, "ωB97M-V in C-PCM": 21.7}, {"member": "H₃O⁺ (hydrolysis)", "note": "Associative.", "PBE0-D3(BJ)": 66.6, "r²SCAN-D4": 56.2, "LC-ωPBE-D3(BJ)": 72.6, "ωB97M-V in C-PCM": 72.1}, {"member": "HF", "note": "Associative.", "ωB97M-V": 25.7, "PBE0-D3(BJ)": 26.4, "r²SCAN-D4": 27.0, "LC-ωPBE-D3(BJ)": 29.5, "CCSD(T)": 36.1, "ωB97M-V in C-PCM": 25.4}, {"member": "F⁻", "note": "Associative.", "ωB97M-V": 37.0, "PBE0-D3(BJ)": 30.0, "r²SCAN-D4": 31.0, "LC-ωPBE-D3(BJ)": 34.4, "CCSD(T)": 30.7, "ωB97M-V in C-PCM": 33.9}, {"member": "HF₂⁻", "note": "Associative.", "PBE0-D3(BJ)": 24.5, "r²SCAN-D4": 25.9, "LC-ωPBE-D3(BJ)": 34.0, "ωB97M-V in C-PCM": 24.3}, {"member": "HF with H₃O⁺", "note": "Associative. Its zero leaves out the coming together of HF and H₃O⁺ from a dilute bath, whose free energy is +21 kJ/mol by ωB97M-V at 1 mol/L, from three waters round each.", "ωB97M-V": 35.7, "PBE0-D3(BJ)": 36.2, "r²SCAN-D4": 34.8, "LC-ωPBE-D3(BJ)": 41.1, "ωB97M-V in C-PCM": 39.9}, {"member": "H₃PO₄", "note": "Associative.", "ωB97M-V": 45.5, "PBE0-D3(BJ)": 40.8, "r²SCAN-D4": 43.3, "LC-ωPBE-D3(BJ)": 43.0, "ωB97M-V in C-PCM": 57.1}, {"member": "HCl", "note": "Associative. Its zero leaves out the coming together of Cl⁻ and H₃O⁺ from a dilute bath, whose free energy is +22 kJ/mol by ωB97M-V at 1 mol/L, from three waters round each.", "PBE0-D3(BJ)": 30.1, "r²SCAN-D4": 26.5, "LC-ωPBE-D3(BJ)": 31.8, "CCSD(T)": 35.6, "ωB97M-V in C-PCM": 29.1}, {"member": "H₂O₂, keeping its O–O bond", "note": "Associative.", "ωB97M-V": 51.6, "PBE0-D3(BJ)": 50.3, "r²SCAN-D4": 41.2, "LC-ωPBE-D3(BJ)": 55.1, "ωB97M-V in C-PCM": 48.3}]}, {"quantity": "the path's highest free energy above the separate reactants at 25 °C, in kJ/mol", "methods_and_checks": ["Each cluster is a free molecule, whose name gives the bond that breaks after a dash, or as atoms 1 and 2 of its SMILES, and one step's rate isn't a film's etch rate. The functionals' values are def2-TZVPD single points by PySCF 2.15.1, in SMD water unless another continuum is named, on B3LYP-D4's structures, which a learned potential proposed, and with B3LYP-D4's vibrations. Any CCSD(T) is Psi4 1.11's DLPNO, with MP2's correction to the basis limit and ωB97M-V's solvation. The separate reactants are the cluster alone, and the etchant with its waters, each at 1 mol/L but for water, which is pure. Every method's barrier is along the path whose top is the lowest found by ωB97M-V, though it may start from a minimum beside that path, and every method's highest free energy is on that same path, which needn't be the lowest by the other methods. These calculations missed their check against measurements. ωB97M-V's barriers are 13 kJ/mol (17%) off on average for molecules in water, and order 49 of 53 clearly different pairs rightly, but its differences are about as far off as the measured ones are large. Against films' etch rates it's 27 kJ/mol (30%) off for Si, Ge and their compounds, and 44 (54%) too low for metals' oxides. It orders only 24 of 35 clear pairs of films rightly, and wrongly makes nitride faster than silica in dilute HF, and Ge slower than Si in H₂O₂.", {"for": ["OH⁻", "H₃O⁺ (hydrolysis)"], "about": "Water's own path also runs in such a bath, so a barrier above water's doesn't mean that this etchant slows the step."}, {"for": ["H₃O⁺ (hydrolysis)"], "about": "H₃O⁺ has to stay beside the bond, and one of its own few waters attacks, so its barrier is probably higher than in a bath. "}, {"for": ["HF with H₃O⁺", "HCl"], "about": "The etchant's parts start together, and the cost of bringing them together from a dilute bath is left out."}], "members": [{"member": "water", "ωB97M-V": 40.3, "PBE0-D3(BJ)": 36.9, "LC-ωPBE-D3(BJ)": 41.8, "CCSD(T)": 49.2, "ωB97M-V in C-PCM": 39.6}, {"member": "OH⁻", "ωB97M-V": 7.4, "PBE0-D3(BJ)": 4.9, "r²SCAN-D4": -3.7, "LC-ωPBE-D3(BJ)": 13.2, "CCSD(T)": 11.6, "ωB97M-V in C-PCM": -8.8}, {"member": "H₃O⁺ (hydrolysis)", "PBE0-D3(BJ)": 66.6, "r²SCAN-D4": 56.2, "LC-ωPBE-D3(BJ)": 72.6, "ωB97M-V in C-PCM": 72.1}, {"member": "HF", "ωB97M-V": 25.7, "PBE0-D3(BJ)": 26.4, "r²SCAN-D4": 17.5, "LC-ωPBE-D3(BJ)": 29.5, "CCSD(T)": 36.1, "ωB97M-V in C-PCM": 25.4}, {"member": "F⁻", "ωB97M-V": 20.9, "PBE0-D3(BJ)": 19.9, "LC-ωPBE-D3(BJ)": 28.1, "CCSD(T)": 25.7, "ωB97M-V in C-PCM": 5.7}, {"member": "HF₂⁻", "PBE0-D3(BJ)": 24.5, "r²SCAN-D4": 11.5, "LC-ωPBE-D3(BJ)": 34.0, "ωB97M-V in C-PCM": 13.1}, {"member": "HF with H₃O⁺", "ωB97M-V": 33.0, "PBE0-D3(BJ)": 36.2, "r²SCAN-D4": 32.0, "LC-ωPBE-D3(BJ)": 41.1, "ωB97M-V in C-PCM": 37.0}, {"member": "H₃PO₄", "ωB97M-V": 40.7, "PBE0-D3(BJ)": 31.7, "r²SCAN-D4": 25.6, "LC-ωPBE-D3(BJ)": 38.4, "ωB97M-V in C-PCM": 33.6}, {"member": "HCl", "PBE0-D3(BJ)": 30.1, "r²SCAN-D4": 26.5, "LC-ωPBE-D3(BJ)": 31.8, "CCSD(T)": 35.6, "ωB97M-V in C-PCM": 29.1}, {"member": "H₂O₂, keeping its O–O bond", "ωB97M-V": 51.6, "PBE0-D3(BJ)": 50.3, "r²SCAN-D4": 37.9, "LC-ωPBE-D3(BJ)": 55.1, "ωB97M-V in C-PCM": 48.3}]}, {"quantity": "the free energy of the whole reaction with the neutral reagent, between separate molecules with no explicit water at 25 °C, in kJ/mol", "methods_and_checks": ["Each cluster is a free molecule, whose name gives the bond that breaks after a dash, or as atoms 1 and 2 of its SMILES, and one step's rate isn't a film's etch rate. The functionals' values are def2-TZVPD single points by PySCF 2.15.1, in SMD water unless another continuum is named, on B3LYP-D4's structures, which a learned potential proposed, and with B3LYP-D4's vibrations. Any CCSD(T) is Psi4 1.11's DLPNO, with MP2's correction to the basis limit and ωB97M-V's solvation. The separate reactants are the cluster alone, and the etchant with its waters, each at 1 mol/L but for water, which is pure.", "Against eight measured equilibria, ωB97M-V's net reactions are 28 kJ/mol (109%) too favourable for the four in which HF replaces a borate's OH, and 6 (47%) off on average for the rest.", "Against the NBS tables (Wagman et al., J. Phys. Chem. Ref. Data 11, Suppl. 2, 1982), ωB97M-V in SMD hydrates a lone HF 14 kJ/mol (43%) too weakly, and a water 4 kJ/mol (16%) too strongly, which by itself makes the side with HF too high."], "members": [{"member": "water", "ωB97M-V": 21.9, "PBE0-D3(BJ)": 20.6, "r²SCAN-D4": 23.5, "LC-ωPBE-D3(BJ)": 21.7, "CCSD(T)": 18.6, "ωB97M-V in C-PCM": 19.1}, {"member": "H₃PO₄", "ωB97M-V": 28.1, "PBE0-D3(BJ)": 26.3, "r²SCAN-D4": 31.0, "LC-ωPBE-D3(BJ)": 26.9, "CCSD(T)": 24.8, "ωB97M-V in C-PCM": 26.6}, {"member": "HCl", "ωB97M-V": -4.4, "PBE0-D3(BJ)": -10.8, "r²SCAN-D4": -3.9, "LC-ωPBE-D3(BJ)": -3.2, "CCSD(T)": -6.5, "ωB97M-V in C-PCM": -2.9}, {"member": "H₂O₂, keeping its O–O bond", "ωB97M-V": 43.3, "PBE0-D3(BJ)": 42.7, "r²SCAN-D4": 42.0, "LC-ωPBE-D3(BJ)": 45.2, "CCSD(T)": 38.1, "ωB97M-V in C-PCM": 39.5}], "agreement": {"margin": 4.0, "all methods": {"on_each_member's_sign": {"agree": 3, "disagree": 0, "too_close_to_tell": 1}, "on_each_pair's_order": {"agree": 6, "disagree": 0}}, "PBE0-D3(BJ) against ωB97M-V": {"on_each_member's_sign": {"agree": 4, "disagree": 0}, "on_each_pair's_order": {"agree": 6, "disagree": 0}, "mean_difference": -2.52, "mean_absolute_difference_as_percent_of_the_mean_size": 10.3, "mean_absolute_difference_in_changes_between_members_as_percent_of_their_mean_size": 12.0}, "r²SCAN-D4 against ωB97M-V": {"on_each_member's_sign": {"agree": 3, "disagree": 0, "too_close_to_tell": 1}, "on_each_pair's_order": {"agree": 6, "disagree": 0}, "mean_difference": 0.925, "mean_absolute_difference_as_percent_of_the_mean_size": 6.4, "mean_absolute_difference_in_changes_between_members_as_percent_of_their_mean_size": 9.2}, "LC-ωPBE-D3(BJ) against ωB97M-V": {"on_each_member's_sign": {"agree": 3, "disagree": 0, "too_close_to_tell": 1}, "on_each_pair's_order": {"agree": 6, "disagree": 0}, "mean_difference": 0.425, "mean_absolute_difference_as_percent_of_the_mean_size": 4.6, "mean_absolute_difference_in_changes_between_members_as_percent_of_their_mean_size": 7.2}, "CCSD(T) against ωB97M-V": {"on_each_member's_sign": {"agree": 4, "disagree": 0}, "on_each_pair's_order": {"agree": 6, "disagree": 0}, "mean_difference": -3.47, "mean_absolute_difference_as_percent_of_the_mean_size": 14.2, "mean_absolute_difference_in_changes_between_members_as_percent_of_their_mean_size": 6.2}, "ωB97M-V in C-PCM against ωB97M-V": {"on_each_member's_sign": {"agree": 3, "disagree": 0, "too_close_to_tell": 1}, "on_each_pair's_order": {"agree": 6, "disagree": 0}, "mean_difference": -1.65, "mean_absolute_difference_as_percent_of_the_mean_size": 9.8, "mean_absolute_difference_in_changes_between_members_as_percent_of_their_mean_size": 11.5}}}]}